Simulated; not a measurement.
{"film": "amorphous In–Ga–Zn oxide (In:Ga:Zn = 4:1:1)", "defect": "one added H", "method": "Plane-wave PAW DFT in VASP 6.6.1, with the potentials In_d, Ga_d_GW, Zn, O and H, at 450 eV, in a periodic amorphous cell of about 72 metal atoms, made self-consistent at the one k-point (¼, ¼, ¼). Each run begins with a rough one in PBEsol, which in a charged cell gives a BRMIX warning, as it starts from neutral atoms. Every run is a single point at a structure that r²SCAN relaxed in our DFT code, in a cell that a learned potential had quenched. A defect's structure is a minimum from a search about one site. It needn't be the lowest there, nor its charge the stable one. The cell has one defect for about 100 O, and a uniform background cancels any charge. Its O are matched to the perfect film's by the least movement, which also names any vacant site, and a distance from the defect is from the nearest of that site and its H. r²SCAN and LAK are meta-GGAs, and HSE06 is a screened hybrid. A quadrupole coupling, as NMR sees it, is C_Q = eQV_zz/h, where V_zz is the largest principal value in size of the electric field gradient at the nucleus, with the atoms at rest and no spin. η is that tensor's asymmetry, from 0 to 1, and near 1 the sign of C_Q means little. Q is 2.85783 for ²H, −25.58 for ¹⁷O, 772 for ¹¹⁵In, 107 for ⁷¹Ga and 122 for ⁶⁷Zn, in mb (Pyykkö, Mol. Phys. 116, 1328, 2018), the last good to 8%. The cores are frozen, so their polarisation is left out. The atoms described are any H, any hydroxyl's O, the nearest metal to any H on metal and, where electrons are trapped, the nearby metal or pair of metals whose spheres gain most s electrons in r²SCAN. Beside an H, those must also match the metals that hold the electrons in our DFT code. If that leaves no O or no metal, the most changed one is added, which is that within 4 Å whose 1s level the defect moves most, up or down. In, Ga and Zn count as bonded to O within 2.65, 2.35 and 2.5 Å, and to H within 2.45, 2.2 and 2.25, and H to O within 1.3.", "film's_making": "The film is modelled by 7 cubic, periodic and stoichiometric cells of 174 atoms, with no surface and no hydrogen of their own. A learned potential cooled each from a melt, at 10 K/ps from 1,900 to 700 K, at no pressure. 1 more of this film's cells was dropped for beginning to crystallise. r²SCAN relaxed the cells to zero pressure, though a cube keeps a shear stress of about 1 GPa, and aged them: it put a vacancy (neutral, and +2) or a proton at each O, or a hydride beside each metal atom, relaxed, undid that and relaxed again, and kept any form that was over 0.04 eV lower with no O–O or metal–metal bond. A wider search can still find lower ones. A sputtered or ALD film isn't made so, and its structure may differ.", "known_errors": "Against PySCF's r²SCAN with all electrons in 11 small molecules, the gradients at In, Ga and Zn were on average 10 to 12% too small with the usual potentials, and 2 to 4% with semicore ones, which free the next s and p shells. With either they were about 4% too small at O, and 3% too large at H. In four cells of amorphous InGaZnO₄, semicore potentials raised In's by 10%, Ga's by 9% and Zn's by 4%. No value here is corrected for that. In five defects' cells with the usual potentials, a cutoff of 600 eV or four k-points moved an element's in r²SCAN by under 1% on average. No larger cell was tried, and no second code has repeated a film.", "lab_check": "Against seven measured couplings of Zn, Ga and O in crystalline oxides and hydroxides, r²SCAN's median miss was 20%, which misses our bar of 15%, LAK's 20% and HSE06's 18%. r²SCAN's were 20 to 26% too small at three Ga, 43% at the one Zn, and up to 17% too large at three O. With semicore potentials, which we tried afterwards, its median miss was 18%. We found none at In or H, or in a film.", "series": "Quadrupole couplings: added H atoms in amorphous In–Ga–Zn oxide (In:Ga:Zn = 4:1:1)", "cell": {"name": "cell 5, site 165", "atoms_with_no_defect": "In48 Ga12 Zn12 O102", "side_Å": 13.17, "film's_density_g/cm³": 6.37}, "charge": "+1", "hydrogen_is": "a hydroxyl", "atoms_within_4_Å_of_the_defect_or_described_below,_by_their_numbers_in_this_cell,_xyz_in_Å": "H 174: 0.00 0.00 0.00; O 76: -0.80 0.41 0.36; O 170: 2.10 -0.78 1.06; O 127: 1.62 1.89 0.09; In 31: 0.53 1.75 1.80; In 36: -1.60 -0.88 1.95; In 17: -1.76 1.63 -1.20; O 91: -0.24 -2.44 1.59; In 25: 2.98 0.40 -0.42; In 32: 1.43 -2.72 0.35; O 165: -0.11 1.88 -2.55; O 98: -0.26 0.39 3.21; O 88: 2.49 -0.02 -2.44; O 138: -1.05 3.38 -0.22; O 90: -3.21 -1.64 0.79; O 116: -3.13 0.26 -1.97; In 30: 0.95 3.57 -0.96; O 125: -3.44 1.89 0.43; In 43: 0.93 0.49 -3.83", "nuclei": [{"nucleus": "²H of atom 174", "is": "a hydroxyl's H", "neighbours_(and_how_many_O_each_metal_has)": "nearest O at 0.967 and 2.47 Å; its O has In at 2.20 Å (6 O), In at 2.21 Å (6 O), In at 2.38 Å (5 O)", "C_Q_MHz": {"r²SCAN": 0.3, "LAK": 0.3, "HSE06": 0.301}, "η": {"r²SCAN": 0.03, "LAK": 0.03, "HSE06": 0.03}}, {"nucleus": "¹⁷O of atom 76", "is": "a hydroxyl's O", "neighbours_(and_how_many_O_each_metal_has)": "In at 2.20 Å (6 O), In at 2.21 Å (6 O), In at 2.38 Å (5 O); H at 0.967 Å", "from_the_defect_Å": 0.97, "in_the_perfect_film": "In at 2.08 Å (6 O), In at 2.08 Å (6 O), In at 2.13 Å (5 O)", "moved_from_there_Å": 0.14, "in_the_perfect_film_in_r²SCAN": {"C_Q_MHz": 4.46, "η": 0.6}, "C_Q_MHz": {"r²SCAN": -6.5, "LAK": -6.8, "HSE06": -6.43}, "η": {"r²SCAN": 0.55, "LAK": 0.48, "HSE06": 0.58}}, {"nucleus": "¹¹⁵In of atom 31", "is": "the most changed metal within 4 Å", "neighbours": "O at 2.04, 2.09, 2.11, 2.21 and 2.38 Å; nearest metal Zn at 3.13 Å", "from_the_defect_Å": 2.57, "in_the_perfect_film": "O at 2.06, 2.13, 2.13, 2.14 and 2.31 Å; nearest metal Zn at 3.12 Å", "moved_from_there_Å": 0.16, "in_the_perfect_film_in_r²SCAN": {"C_Q_MHz": 425, "η": 0.2}, "C_Q_MHz": {"r²SCAN": 349, "LAK": 343, "HSE06": 365}, "η": {"r²SCAN": 0.74, "LAK": 0.76, "HSE06": 0.76}}], "other_atoms_within_4_Å": {"columns": "the atom (and its neighbours), its distance from the defect in Å, C_Q in MHz in the perfect film in r²SCAN, the same here in r²SCAN, LAK and HSE06, and η here in r²SCAN", "rows": ["O 170 (In2Ga) 2.47 3.15 3.46 3.26 3.60 0.66", "O 127 (In3) 2.49 5.24 5.53 5.05 5.84 0.34", "In 36 (6 O) 2.68 -122 70 70 76 0.79", "In 17 (6 O) 2.68 185 -199 -199 -209 0.11", "O 91 (In2Ga) 2.93 5.45 5.61 5.12 5.91 0.21", "In 25 (5 O) 3.03 248 228 225 240 0.18", "In 32 (5 O) 3.09 371 352 346 370 0.10", "O 165 (In4) 3.17 3.34 3.28 3.04 3.49 0.22", "O 98 (In2Zn2) 3.24 1.87 2.26 2.07 2.41 0.31", "O 88 (In3) 3.49 3.25 3.45 3.10 3.70 0.57", "O 138 (In3Zn) 3.54 2.41 1.99 1.87 2.07 0.43", "O 90 (In2Zn) 3.68 4.82 5.01 4.61 5.27 0.95", "O 116 (In4) 3.70 -3.38 -3.46 -3.17 -3.67 0.55", "In 30 (6 O) 3.81 -184 -199 -199 -211 0.31", "O 125 (In2GaZn) 3.95 3.95 3.94 3.67 4.14 0.53", "In 43 (6 O) 3.97 243 229 227 241 0.41"]}, "run_times": ["r²SCAN ground state, with core levels and field gradients, in VASP, 2 runs (174 to 175 atoms): 583 to 634 s each on 16 vCPUs (AMD EPYC, Intel Xeon).", "LAK ground state, with core levels and field gradients, in VASP (175 atoms): 663 s on 16 vCPUs (Intel Xeon).", "HSE06 ground state, with core levels and field gradients, in VASP (175 atoms): 3,255 s on 16 vCPUs (Intel Xeon)."]}